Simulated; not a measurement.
{"formula": "Ti3MoGa2", "space_group": "P4/mmm", "property": "magnetic moments under pressure", "method": {"name": "r²SCAN, from cells of slightly less and more volume with the shape and atoms relaxed, at 0 K", "program": "dft", "known_error": "In our tests of r²SCAN on three strongly magnetic metals, the net moment's fall with pressure was within 12% of the measured one in two of them, but three times too small in YFe₂, and in 29 crystals whose d ln m/d ln V was 1 or more, another meta-GGA found no magnetic order in half, and typically differed by a factor of two in the rest."}, "caution": "The crystal's structure or ground state is in some doubt; see the notes after the results.", "structure": {"cell": {"a": 3.224, "c": 9.088}, "sites": [["Ti", "1a", 0, 0, 0], ["Ti", "2g", 0, 0, 0.3401], ["Mo", "1d", 0.5, 0.5, 0.5], ["Ga", "2h", 0.5, 0.5, 0.1759]], "relaxed_in": "r²SCAN", "starting_structure": "a calculated one from the Alexandria database"}, "values": {"log_moment_slope_with_log_volume": 10.3, "hydrostatic_bulk_modulus_GPa": 139}, "ground_state": {"method": "r²SCAN", "program": "dft", "energy_above_hull_meV_per_atom": 58, "magnetic_order": "antiferromagnetic", "kind_of_order_is_decided_in_this_method": false}, "notes_on_the_results": {"notes": ["With 2% less and more volume (steps of 0.02 in ln V), and the shape and atoms relaxed, in the same magnetic order, the pressure changes by +2.89 and −2.66 GPa, which is a bulk modulus of 139 GPa. Each 1% of volume changes a by 0.31% and c by 0.37%.", "The integral of the spin density's size, which is 0.06 μB per atom, changes by −21.98% when squeezed and by +19.14% when stretched, so d ln m/d ln V is 10.28.", "The remaining notes are on the crystal's structure and ground state.", "The crystal lies 58 meV per atom above another structure of this formula, one from Alexandria in space group Cmmm.", "The magnetic order is undecided, since the lowest states are too close to rank with confidence. DFT often gives a metal weak moments that the real one lacks, so this one's may not be real."]}, "run_times": {"this_property": ["r²SCAN relaxation in a fixed cell, 6 runs (12 atoms, 480 k-points, spin-polarised): from 22 s (3 steps) to 2.4 min (4 steps) on 16 vCPUs, summing to 6.0 min."]}}